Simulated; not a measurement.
{"formula": "Ca2GeO4", "space_group": "Pnma", "property": "effective masses", "method": {"name": "r²SCAN without spin–orbit coupling or phonons, as the bare bands' conductivity masses, averaged over each edge's carriers at 300 K", "program": "The DFT code and BoltzTraP2 26.3.1"}, "notes": ["A carrier's mass is the harmonic mean over directions.", "The distance to the next band is the least at one k-point, among the states within 0.1 eV of the edge.", "Coordinates of k are in the reciprocal axes of the conventional cell.", "The remaining notes are on the crystal's structure and ground state.", "The gap in r²SCAN is typically 20 to 30% too narrow, by our tests."], "caution": "Some of these results are doubtful; see the notes after them.", "structure": {"cell": {"a": 11.388, "b": 6.777, "c": 5.238}, "sites": [["Ca", "4a", 0, 0, 0], ["Ca", "4c", 0.2204, 0.25, 0.4923], ["Ge", "4c", 0.4039, 0.25, 0.9303], ["O", "4c", 0.0462, 0.25, 0.7125], ["O", "4c", 0.4072, 0.25, 0.2633], ["O", "8d", 0.1637, 0.5438, 0.2837]], "relaxed_in": "r²SCAN", "starting_structure": "a measured one from the Crystallography Open Database"}, "values": {"electron_mass_mₑ": 0.48, "electron_masses_by_direction_mₑ": {"along b": 0.47, "along c": 0.47, "along a": 0.49}, "electron_density_of_states_mass_mₑ": 0.47, "effective_density_of_conduction_states_at_300_K_per_cm3": 8.1e+18, "conduction_bottom_at": "Γ", "distance_to_the_next_conduction_band_eV": 1.19, "hole_mass_mₑ": 5.0, "hole_masses_by_direction_mₑ": {"along b": 2.3, "along c": 8.0, "along a": 30}, "hole_density_of_states_mass_mₑ": 7.9, "effective_density_of_valence_states_at_300_K_per_cm3": 5.5e+20, "valence_top_at": "zone-boundary point k = (0, 0, 0.5)", "distance_to_the_next_valence_band_eV": 0.0}, "ground_state": {"method": "r²SCAN", "program": "dft", "energy_above_hull_meV_per_atom": 0, "magnetic_order": "none"}, "notes_on_the_results": {"notes": ["Two bands meet at the valence top.", "The remaining notes are on the crystal's structure and ground state.", "Learned potentials relaxed some other structures of this formula and put them higher, and DFT didn't calculate them, so one may still be lower."], "on_the_method": {"known_error": "We have no test on bands as narrow as its holes', whose masses depend strongly on the functional, and whose real carriers often hop as small polarons, while in our tests the electrons' masses of 12 semiconductors were 8% off HSE06's."}}, "run_times": {"this_property": ["r²SCAN single point with band energies, 5 runs (28 atoms, 24 k-points): from 13 s (bands at 36 k-points) to 64 s (bands at 320 k-points) on 16 vCPUs, summing to 3.4 min.", "r²SCAN single point with band energies, 2 runs (28 atoms, 24 k-points): 15 s (bands at 4 k-points) and 29 s (bands at 1 k-point) on 4 vCPUs.", "BoltzTraP2, band interpolation and Boltzmann transport (28 atoms, 11 bands, 236 irreducible k-points): 10 s on 4 vCPUs (Intel Xeon).", "Together these used 59 vCPU-minutes."]}}